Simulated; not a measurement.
{"formula": "La3Zn2Sn", "space_group": "P-3m1", "property": "magnetic ground state among collinear orders", "method": {"name": "r²SCAN", "program": "dft", "known_error": "On metals with no moment on V to Ni or in an f shell in our tests, it told rightly whether a magnet has a net moment or is an antiferromagnet in 4 of 7, gave moments to 7 of 18 that have no magnetic order, and made weak magnets' moments several times too large. Its competing phases and elements may have used any of our builds. Put on one zero, their energies agreed within 0.13 meV per atom in nine of ten, but about one magnetic run in fifty ended in another state."}, "notes": ["The values leave out spin–orbit coupling."], "structure": {"cell": {"a": 5.402, "c": 13.413}, "sites": [["La", "2c", 0, 0, 0.2406], ["La", "2d", "1/3", "2/3", 0.0771], ["La", "2d", "1/3", "2/3", 0.5852], ["Zn", "1a", 0, 0, 0], ["Zn", "1b", 0, 0, 0.5], ["Zn", "2d", "1/3", "2/3", 0.8449], ["Sn", "2d", "1/3", "2/3", 0.3314]], "relaxed_in": "r²SCAN", "starting_structure": "a calculated one from the Alexandria database"}, "values": {"magnetic_order": "none", "kind_of_order_is_decided_in_this_method": true, "net_moment_μB_per_formula_unit": 0.0}, "ground_state": {"method": "r²SCAN", "program": "dft", "energy_above_hull_meV_per_atom": 70}, "notes_on_the_results": {"notes": ["No lower state came from starting with parallel or opposed spins. The first, coarse run had moments, which died in the relaxation."]}}